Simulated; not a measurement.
{"formula": "Cr2TiO4", "space_group": "I4_1/amd", "property": "electric field gradients and quadrupole couplings", "method": {"name": "r²SCAN+U (U = 1 eV on Cr and 1.4 eV on Ti)", "program": "dft", "known_error": "In our tests on 74 crystals, none a known magnet or with a U, 83 quadrupole couplings lay typically 10% from the measured ones, but small ones can be far off, and in four salts with nearly degenerate d orbitals Fe's Mössbauer splittings were mostly 1.6 to 3 times too large."}, "notes": ["The gradients are for atoms at rest. Vzz is the tensor's principal value of largest size. A coupling is the size of eQVzz/h, for the isotope's tabulated quadrupole moment Q (Stone, IAEA, INDC(NDS)-0833, 2021).", "The gradients are those of the magnetic state, whose order, uneven filling of the orbitals or slight distortion can give a site a gradient or an asymmetry that the structure's symmetry forbids. Where it makes a site's atoms differ, the largest is given. An NQR line leaves out the hyperfine field of that order, which would split it.", "The remaining notes are on the crystal's structure and ground state.", "In our tests on oxides, the gap in r²SCAN with a U missed measured ones by 0.5 eV on average, and was about as often too wide as too narrow.", "r²SCAN+U can choose the wrong magnetic order, or give one to a crystal that really has none."], "caution": "The crystal's structure or ground state is in some doubt; see the notes after the results.", "structure": {"origin_choice": 2, "cell": {"a": 5.754, "c": 10.396}, "sites": [["Cr", "8c", 0, 0, 0], ["Ti", "4b", 0, 0.25, 0.375], ["O", "16h", 0, 0.0107, 0.7263]], "relaxed_in": "r²SCAN+U (U = 1 eV on Cr and 1.4 eV on Ti)", "starting_structure": "a calculated one from the Open Quantum Materials Database"}, "values": {"sites": {"Cr": {"Vzz_1e21_V_per_m2": 2.89, "asymmetry": 0.17, "isotope": "53Cr", "quadrupole_coupling_size_MHz": 10.5, "highest_NQR_line_MHz": 5.27}, "Ti": {"Vzz_1e21_V_per_m2": -0.74, "asymmetry": 0.43, "Vzz_axis": "along c", "isotope": "49Ti", "quadrupole_coupling_size_MHz": 4.44, "highest_NQR_line_MHz": 0.934}, "O": {"Vzz_1e21_V_per_m2": -2.42, "asymmetry": 0.78, "isotope": "17O", "quadrupole_coupling_size_MHz": 1.5, "highest_NQR_line_MHz": 0.411}}}, "ground_state": {"method": "r²SCAN+U", "program": "dft", "energy_above_hull_meV_per_atom": 113, "magnetic_order": "antiferromagnetic"}, "notes_on_the_results": {"notes": ["The remaining notes are on the crystal's structure and ground state.", "The lowest calculated mixture of competing phases rests on the fitted energy of Cr, with which that metal's compounds are usually off by 0.1 eV for each of its atoms, and seldom by over 0.3. Alloys and other metal-rich compounds of Cr are left out in r²SCAN+U, and one of them might lower the mixture.", "In its magnetic order, a distortion shifts atoms by up to 0.02 Å, which is averaged out in the structure that is given.", "The electrons with a U may settle in several states, and this is the lowest that a search found in this cell."]}, "run_times": {"this_property": ["r²SCAN+U single point with electric field gradients (28 atoms, 128 k-points, spin-polarised): 52 s on 16 vCPUs (AMD EPYC)."]}}